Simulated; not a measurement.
{"formula": "PrZr3F15", "space_group": "R3m", "property": "Pockels effect", "method": {"name": "r²SCAN perturbation theory for χ⁽²⁾, the Raman tensors, the Born charges and the vibrations at Γ, in a clamped cell at 0 K and at low optical frequency", "program": "Our DFT code, with our own scripts for combining those by Veithen, Gonze and Ghosez's formula", "known_error": "The error of these figures isn't known, since our tests against measurement counted no such run."}, "notes": ["A direction in square brackets is a lattice vector's.", "The remaining notes are on the crystal's structure and ground state.", "Pr is calculated as trivalent, with its 4f electrons held in the core, so their moment and levels are left out. Its PAW file is pslibrary's, regenerated with an added f projector that was set by agreement with VASP.", "Pr's filled 4f level can really lie above the anions' bands, and narrow the gap greatly.", "The gap in r²SCAN is usually too narrow, unless a real 4f level lies inside it."], "caution": "Some of these results are doubtful; see the notes after them.", "values": {"largest_r_pm_per_V": null, "largest_n3r_pm_per_V": null, "largest_n3r_over_the_permittivity_along_the_field_pm_per_V": null}, "structure": {"cell": {"a": 12.355, "c": 6.183}, "sites": [["Pr", "3a", 0, 0, 0.0016], ["Zr", "9b", 0.1439, 0.8561, 0.496], ["F", "9b", 0.0741, 0.9259, 0.2868], ["F", "9b", 0.0794, 0.9206, 0.7359], ["F", "9b", 0.2197, 0.7803, 0.6797], ["F", "18c", 0.0803, 0.3748, 0.2725]], "relaxed_in": "r²SCAN", "starting_structure": "a measured one from the Crystallography Open Database"}, "ground_state": {"method": "r²SCAN", "program": "our DFT code", "energy_above_hull_meV_per_atom": 16, "magnetic_order_without_4f_moments": "none"}, "notes_on_the_results": {"notes": ["This run failed a check, so its figures are only in these notes, as calculated, and aren't given as values. The polar vibrations' springs are so weak, above all that of the one at 26 cm⁻¹, that an error of 0.06 eV/Å² in the force constants could change the result by more than a quarter. That vibration's kinetic energy is 93% F.", "The electrons' response keeps r²SCAN's own gap, which is about 6.8 eV on its k-mesh, though a mesh can miss the band edges. The cell is clamped, as above its acoustic resonances, so the part that a piezoelectric strain adds is left out.", "r in pm/V, with its electrons' and its ions' parts in brackets, and x along a and z along c: r₃₃ = +1.80 (+0.26, +1.54), r₅₁ = +1.68 (−0.10, +1.77), r₁₃ = −0.92 (−0.10, −0.82), r₂₂ = +0.52 (+0.15, +0.37), and symmetry gives the rest.", "The largest coefficient for any polarisation of the light and direction of the field is 1.99 pm/V, for light polarised at θ = 43° from z and φ = −30° from x, and a field along [1 −1 1]. The clamped permittivity along that field is 13.6.", "Of that coefficient, taken as positive, the electrons give 0.00 pm/V and the ions +1.99. The ions' largest parts come from the vibrations at 26 cm⁻¹ (+1.10 pm/V, with its kinetic energy 93% on F) and 178 cm⁻¹ (+0.37 pm/V, with 87% on F and 11% on Zr). With the force constants stiffer by an assumed error of 0.06 eV/Å², the largest r would be about 1.36 pm/V. With them as much softer, it could change far more.", "The electrons' refractive index n at low frequency is 1.560 for light polarised across c and 1.559 along it. A field E changes the refractive index n by −n³rE/2.", "The product n³r reaches 7.53 pm/V, for about the same light and field as r.", "The ratio of n³r to the clamped permittivity along the field reaches 0.78 pm/V, for light polarised along c and a field along c. There n is 1.559, the clamped permittivity is 8.74, and r is 1.80 pm/V, of which the electrons give +0.26 pm/V and the ions +1.54. The ions' largest parts come from the vibrations at 213 cm⁻¹ (+0.81 pm/V, with its kinetic energy 94% on F) and 110 cm⁻¹ (+0.56 pm/V, with 92% on F)."]}, "run_times": {"this_property": ["Our DFT code, r²SCAN DFPT Raman tensors and χ⁽²⁾ with their ground state (19 atoms, 3×3×3 k-mesh): 11 min on 16 vCPUs (Intel Xeon).", "Our DFT code, r²SCAN DFPT Γ-point phonons, permittivity and Born charges with their ground state (19 atoms, 54 k-points): 8.0 min on 16 vCPUs (AMD EPYC).", "Together these used 5.0 vCPU-hours."]}}